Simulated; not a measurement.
{"formula": "Y6Cu5", "space_group": "Immm", "property": "relaxed structure and formation energy", "method": {"name": "r²SCAN", "program": "dft", "known_error": "On alloys and other crystals with few anions or none in our tests, it missed measured formation enthalpies by 0.05 eV per atom and volumes by 1.5% on average. Its competing phases and elements may have used any of our builds. Put on one zero, their energies agreed within 0.13 meV per atom in nine of ten, but about one magnetic run in fifty ended in another state."}, "notes": ["A learned potential took the relaxation's first steps, and DFT finished it. No distortion of lower symmetry was looked for, except any that an order of spins or orbitals brings, so the crystal may be unstable against one.", "The hull is built from a list of measured and predicted phases of these elements, in the same method. Most of those were relaxed by a learned potential and then loosely by DFT, which in a few left the potential's cell as it was.", "In our tests the cohesive energies of 22 transition metals missed by 0.4 eV per atom on average, and a compound carries its elements' errors in proportion.", "The states at the Fermi level are averaged over about 0.1 eV.", "A label such as Y1 counts that element's sites, in the structure's order.", "The formation energy is relative to hcp Y (ferromagnetic in r²SCAN, unlike the real metal; the moments lower that metal by about 40 meV per Y atom) and fcc Cu.", "Our list of phases has no other structure of this formula, so none was compared."], "values": {"formation_energy_eV_per_atom": -0.149, "energy_above_hull_meV_per_atom": 71, "cohesive_energy_eV_per_atom": 4.17, "band_gap_eV": 0.0, "states_at_fermi_level_per_eV_per_atom": 0.68, "unenhanced_sommerfeld_coefficient_mJ_per_K2_per_mol_of_atoms": 1.6, "density_g_per_cm3": 5.75, "volume_Å3_per_atom": 22.35, "magnetic_order": "none", "dimensions_of_bonding": 3, "is_polar": false, "nearest_neighbours_Å": {"Y–Cu": 2.93}, "neighbours": {"Y1": "6 Cu (2 at 2.98, 2 at 3.02 and 2 at 3.08 Å) and 6 Y (4 at 3.42, 1 at 3.45 and 1 at 3.50 Å)", "Y2": "7 Cu at 2.93 to 2.99 Å and 6 Y (2 at 3.42, 3 at 3.47 and 1 at 3.48 Å)", "Cu1": "8 Y (4 at 2.97 and 4 at 2.98 Å) and 4 Cu at 3.47 Å", "Cu2": "8 Y (2 at 2.96, 4 at 2.99 and 2 at 3.02 Å) and 6 Cu (2 at 3.33 and 4 at 3.47 Å)", "Cu3": "8 Y (2 at 2.93, 4 at 2.99 and 2 at 3.08 Å) and 4 Cu (2 at 3.33 and 2 at 3.47 Å)"}, "lowest_mixture_of_other_formulas": [{"formula": "YCu", "space_group": "Pnma", "share_of_atoms": 0.909, "formation_energy_eV_per_atom": -0.242, "structure_is_from": "the Materials Project"}, {"formula": "Y", "share_of_atoms": 0.091}], "energy_above_that_mixture_meV_per_atom": 71}, "structure": {"cell": {"a": 4.855, "b": 6.944, "c": 14.588}, "sites": [["Y", "4g", 0, 0.2481, 0], ["Y", "8l", 0, 0.2497, 0.3351], ["Cu", "2b", 0, 0.5, 0.5], ["Cu", "4i", 0, 0, 0.1703], ["Cu", "4j", 0.5, 0, 0.3263]], "relaxed_in": "r²SCAN", "before_relaxation": {"source": "a calculated one from the Alexandria database", "space_group": "Immm", "cell": {"a": 4.906, "b": 6.947, "c": 14.689}, "sites": [["Y", "4g", 0, 0.2485, 0], ["Y", "8l", 0, 0.2497, 0.335], ["Cu", "2b", 0, 0.5, 0.5], ["Cu", "4i", 0, 0, 0.1686], ["Cu", "4j", 0.5, 0, 0.3278]]}}, "notes_on_the_results": {"notes": ["No lower state came from starting with parallel spins."]}, "run_times": {"relaxation_and_ground_state": ["The learned potential PET-MAD, first guess at the structure, which DFT may not use (11 atoms): 9 s on 4 vCPUs (Intel Xeon).", "r²SCAN single point, 5 runs (11 atoms): from 7 s (135 k-points, light settings) to 16 s (360 k-points) on 4 vCPUs (AMD EPYC), summing to 59 s.", "r²SCAN relaxation (11 atoms, 160 k-points, 4 steps): 13 s on 16 vCPUs (Intel Xeon).", "r²SCAN single point with band energies (11 atoms, 192 k-points, bands at 175 k-points): 10 s on 16 vCPUs (AMD EPYC).", "Together these used 11 vCPU-minutes."]}}